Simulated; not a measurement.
{"material": "amorphous Si₇₁Mg₂₉ oxynitride with 66% N", "nominal_atomic_percent": {"Mg": 12.69, "N": 37.12, "O": 19.13, "Si": 31.06}, "how_its_cells_were_made": "The learned potential PET-MAD-S 1.6 cooled 6 melts of about 100 atoms (starting temperature 3800 to 4000 K) at 84 to 87 K/ps, with its pressure corrected to DFT's, to 45% of their starting temperature, and then to 300 K in a few ps. VASP, in r²SCAN+rVV10 without spin, then relaxed each glass's atoms and volume at 0 K. Springs kept the hot anions from pairing. So fast a quench leaves more disorder than a real glass has, and the composition may really crystallise or unmix.", "cells": 6, "density": {"method": "The volume that VASP's r²SCAN+rVV10 gave after the learned potential's quench.", "known_error": "It was 4% from the measured density (root mean square) in 45 oxide glasses and dense films.", "g_per_cm3": 2.95}, "thermal_conductivity": {"method": "Calculated by the harmonic theory of Allen and Feldman, in r²SCAN+rVV10 without spin, by our plane-wave PAW DFT code. That relaxed each cell's atoms again at its volume, to 0.003 eV/Å, and found its force constants by perturbation theory, at 500 eV and Γ. They were interpolated to 4×4×4 wavevectors, with the long-ranged forces of the Born charges. A mode's diffusivity sums its couplings to the others by the heat flux, and we gave that sum's delta function a Gaussian's standard deviation of 1.5 to 1.7 meV, which is four spacings of the lower half of the modes. The modes have Bose–Einstein statistics, and the structure is frozen at every temperature. Anharmonicity, the long free paths of sound waves, any electrons' heat and a film's interfaces are left out.", "known_error": "It usually reads low, and it failed its check on films. For about 55 bulk oxide glasses at room temperature, it gave a median 0.8 of the measured value, and 0.65 to 1.1 for eight in ten. About a quarter of those were measured as diffusivities, which we multiplied by our own heat capacities. For 19 oxide and nitride films the median was 0.8 too, but that range was 0.5 to 1.6, and it predicted the changes between one laboratory's films no better than assuming none. In–Zn and In–Ga–Zn oxides read 0.45 to 0.75, and no oxide of Hf or Zr could be checked. Other temperatures are nearly unchecked, and the cold values can be much lower still, as Si₃N₄'s was at 100 K.", "numerical_tests": "In tests on three to fourteen oxide cells each, other k-points, a higher cutoff or HSE06 moved the value at 300 K by under 2%. Twice the atoms moved Al₂O₃'s by 2%, and SiO₂'s by −1 ± 8%. VASP's force constants, with our own sum, agreed within 3% in two cells.", "cautions": ["Some of these results are doubtful; see the notes after them."], "at_300_k_w_per_m_k": 1.28, "its_standard_error_over_the_cells": 0.02, "by_cell_at_300_k_w_per_m_k": {"1": 1.28, "2": 1.24, "3": 1.31, "4": 1.31, "5": 1.22, "6": 1.3}, "thermal_diffusivity_at_300_k_mm2_per_s": 0.58, "by_temperature_w_per_m_k": {"100 K": 0.504, "150 K": 0.791, "200 K": 1.01, "250 K": 1.16, "300 K": 1.28, "400 K": 1.43, "500 K": 1.52, "600 K": 1.58}, "notes_on_the_results": {"cautions": ["In cells 1, 3, 5 and 6, halving or doubling the Gaussian changes the value at 100 K by 10 to 15%."]}}, "minimum_thermal_conductivity": {"method": "Cahill and Pohl's formula, for comparison, with the speeds of sound from Voigt's averages of VASP's r²SCAN+rVV10 elastic constants. For those a learned potential proposed how the ions follow a strain.", "known_error": "For about 75 oxides and nitrides, the value at 300 K was a median 1.0 times the measured one, and 0.7 to 1.6 for eight in ten. Such cells' Young's moduli average about a fifth under the measured ones, so the speeds are probably a tenth low.", "longitudinal_and_transverse_speeds_km_per_s": [8.81, 4.99], "at_300_k_w_per_m_k": 1.5, "at_high_temperature_w_per_m_k": 2.1}, "thermodynamics": {"method": "Our harmonic sums over the same r²SCAN+rVV10 modes of our DFT code, at constant volume.", "known_error": "They weren't checked against measurements. They leave out anharmonicity, expansion, the glass transition and the configurational entropy.", "heat_capacity_j_per_g_k": {"100 K": 0.211, "150 K": 0.376, "200 K": 0.521, "250 K": 0.644, "300 K": 0.746, "400 K": 0.894, "500 K": 0.991, "600 K": 1.05}, "vibrational_entropy_at_300_k_j_per_k_and_mole_of_atoms": 12.2, "zero_point_energy_mev_per_atom": 101.0}, "vibrations": {"method": "Our sums over the same harmonic r²SCAN+rVV10 modes and Allen–Feldman diffusivities of our DFT code, with the cells pooled. A participation ratio is 1 where all atoms share a mode's energy equally.", "known_error": "They weren't checked against measurements. In four cells of various glasses, VASP's wavenumbers agreed within about 5 cm⁻¹ (root mean square). So small a cell describes the lowest band poorly, and overstates a localised mode's participation ratio.", "columns": ["per cent of the modes", "their mean diffusivity in mm²/s", "per cent of the conductivity at 300 K", "their mean participation ratio at Γ", "per cent of the infrared intensity at Γ, by the Born charges of every cell"], "by_wavenumber_per_cm": {"0 to 100": [1.8, 1.62, 8.4, 0.13, 0.4], "100 to 200": [9.9, 0.81, 22.0, 0.37, 1.5], "200 to 300": [13.6, 0.678, 23.6, 0.43, 2.9], "300 to 400": [13.8, 0.624, 19.8, 0.48, 4.5], "400 to 500": [12.6, 0.499, 12.5, 0.48, 7.4], "500 to 600": [9.6, 0.385, 6.2, 0.42, 8.8], "600 to 700": [7.2, 0.266, 2.6, 0.33, 6.7], "700 to 800": [7.5, 0.199, 1.6, 0.25, 13.1], "800 to 900": [7.6, 0.218, 1.4, 0.22, 20.3], "900 to 1000": [7.1, 0.23, 1.0, 0.19, 18.7], "1000 to 1100": [5.6, 0.237, 0.6, 0.15, 10.0], "1100 to 1200": [3.1, 0.186, 0.2, 0.07, 4.8], "1200 to 1300": [0.4, 0.094, 0.0, 0.04, 0.7], "1300 to 1400": [0.1, 0.026, 0.0, 0.02, 0.2]}}, "dielectric_response": {"method": "Perturbation theory in r²SCAN+rVV10 by our DFT code, on a shifted 2×2×2 mesh, with the ions' part from the harmonic modes at Γ. One soft mode can dominate that part in a cell, so these are medians over every cell.", "known_error": "These weren't themselves checked against measurements. In 356 oxide cells both constants were a median 2% above those of a method in VASP, whose static constant erred by about 25% against measured oxides. That one was 1.6 to 1.8 times too high for five of nine films with much La or Zr, and only 0.4 to 0.6 of the four highest measured constants, those of Nb₂O₅, SrTa₂O₆, LaLuO₃ and a bismuth borate.", "electronic_dielectric_constant": 3.55, "static_dielectric_constant": 9.24, "mean_born_charges_e": {"Mg": 2.11, "N": -2.33, "O": -1.98, "Si": 3.15}}, "run_times": ["r²SCAN+rVV10 relaxation, perturbation theory with a field and Allen–Feldman sums in our DFT code, 6 runs (96 to 103 atoms): 336 to 416 s each on 16 vCPUs (AMD EPYC)."]}